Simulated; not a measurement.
{"step": "cyclo[CH2CHCHCHCHCH]* → C6H6* + H*", "abbreviations": {"C6H6": "benzene, C6H6"}, "face": "Ir(100)", "about": "Part of a network of reactions for the thermal atomic layer deposition of Ir on itself. The slab was cut from the crystal at rev-vdW-DF2's lattice (a = 3.859 Å), and is 7.7 Å thick, with its lowest 60% of atoms held. In rev-vdW-DF2 its surface energy is 22% above that of the lowest face that was tried, (111). In rev-vdW-DF2's tests of this slab with Cl, CO and an adatom, a finer k-mesh than the energies' moved an energy of adsorption by up to 0.009 eV (0.5%), a wider cell (where the site was the same) by 0.02 eV (0.9%), and more held layers by 0.06 eV (3.3%), where the percentages are of those energies' mean size. This face is as it was cut. A real clean Ir(100) takes on a denser, nearly hexagonal top layer, which many adsorbates undo, and which wasn't calculated.", "method": "Plane-wave PAW DFT in our DFT code. rev-vdW-DF2 made the structures and vibrations, from starts that learned potentials proposed, and r²SCAN+rVV10, optB88-vdW and RPBE are single points on those structures. optB88-vdW is close kin to rev-vdW-DF2, so their agreement shows little, and RPBE has no dispersion, so it binds large fragments too weakly. A star marks what is adsorbed. Each fragment is alone in its cell on a clean face, where a film that grows is crowded and rough. Energies are electronic, with no zero-point energy unless they say so. The slab is Ir80, with its lowest 48 atoms held, in a cell of 1.19 nm² by 25 Å, with a dipole correction. Its k-mesh is 2×2 shifted for structures and 3×3 shifted for energies, which are extrapolated from a Gaussian smearing of 0.2 eV. Each energy had a search for lower electronic states. rev-vdW-DF2's also tested for a magnet, and the other methods have spin only where it found one. Wavenumbers are with the slab held still, so by the reduced mass the stretch of a bond to one of its atoms is too low, by up to about half where that atom is much the lighter. Reactants and products are each at their lowest found, and apart, from runs that aren't among those timed here. Atoms count as bonded within 1.22 times the sum of their covalent radii plus 0.1 Å, and hollows of different stacking aren't told apart.", "search": "The learned potential PET-MAD began 18 scans and 40 guesses with the bonds half made, and refined the lowest, which it also tried at 24 other places. Another learned potential climbed from 32 copies of the lowest tops. DFT tried 1 of the lowest paths, and a lower one may exist. Moves between sites and conformers are taken to be faster than the step. One calculator jumped between all these structures, which is the likely cause of any warning on its trajectory's energy.", "known_errors": ["Against 15 barriers of small molecules on Ru, Rh, Ir and NiAl, derived from measurements (three are those of functionals that match molecular beams, one of them RPBE), the mean absolute error was 0.41 eV (46% of the mean size) in rev-vdW-DF2, 0.50 (55%) in r²SCAN+rVV10, 0.35 (39%) in optB88-vdW and 0.16 (18%) in RPBE. On average rev-vdW-DF2 put the 7 from the gas 0.56 eV (77%) too low, the 5 splittings on the surface 0.29 eV (31%) too low and the 3 recombinations 0.28 eV (22%) too high. In rev-vdW-DF2, 29 differences between them of over 0.2 eV (0.87 on average) were 58% off, and 86% had the right sign. So rev-vdW-DF2 missed our pass mark (0.2 eV and 25%, with differences under 50% off and 85% right in sign). RPBE met it. Trends between faces are barely tested. No measured case had a halogen, a precursor or a large ligand, or was on Mo or a silicide.", "A random 162 steps were searched again on PET-MAD alone, about three times as hard and from another seed. In rev-vdW-DF2 its top was over 0.1 eV lower (about 14% of a typical barrier) in 24, and that much higher in 11. Only 10 of the lower ones were converged saddles that lead to the products, and those were at most 0.5 eV lower.", "As a test of the program alone, VASP made r²SCAN+rVV10 single points on the same structures for 1099 steps of smaller fragments without spin. Its barriers differed from our DFT code's by a mean 0.004 eV (0.6% of their mean size), and by at most 0.03."], "outcome": "The top is a saddle that was converged on DFT's forces, with a negative curvature along its mode. DFT relaxations from its two sides gave the structures before and after it. Those could stop at 0.05 eV/Å, so either may be a shelf and no true minimum.", "top_above_the_reactants_eV": {"rev-vdW-DF2": 0.59, "r²SCAN+rVV10": 0.56, "optB88-vdW": 0.67, "RPBE": 0.66, "range": "0.11 eV, 18% of their mean size (0.11 eV without RPBE)"}, "reaction_energy_eV": {"rev-vdW-DF2": -0.67, "r²SCAN+rVV10": -0.79, "optB88-vdW": -0.61, "RPBE": -0.57, "range": "0.22 eV, 33% of their mean size (0.18 eV without RPBE)", "signs": "agree"}, "rates": {"about": "By transition-state theory, at kT/h over the highest in free energy of the top and the two sides, with no tunnelling, diffusion or count of equivalent paths. Where two fragments meet, a constant is per site, and is to be multiplied by both coverages. The adsorbate's atoms vibrate harmonically on a rigid slab, with imaginary modes and those under 50 cm⁻¹ raised to that, which understates the entropy of what is loosely bound.", "°C": [200, 300, 400], "forward": {"rev-vdW-DF2_zero_point_change_to_the_top_eV": -0.13, "rev-vdW-DF2_prefactor_over_the_top_at_300_°C_per_s": "9.7e+12", "log10_rate_constant_per_s": {"rev-vdW-DF2": [7.9, 8.9, 9.5], "r²SCAN+rVV10": [8.3, 9.2, 9.8], "optB88-vdW": [7.1, 8.2, 9.0], "RPBE": [7.2, 8.3, 9.0], "range": [1.2, 1.0, 0.8], "range_without_RPBE": [1.2, 1.0, 0.8]}}, "backward": {"rev-vdW-DF2_zero_point_change_to_the_top_eV": 0.01, "rev-vdW-DF2_prefactor_over_the_top_at_300_°C_per_s": "4.7e+12", "log10_rate_constant_per_s": {"rev-vdW-DF2": [-0.9, 1.5, 3.2], "r²SCAN+rVV10": [-1.8, 0.8, 2.6], "optB88-vdW": [-1.1, 1.4, 3.0], "RPBE": [-0.6, 1.8, 3.4], "range": [1.2, 1.0, 0.8], "range_without_RPBE": [0.9, 0.7, 0.6]}}}, "in_rev-vdW-DF2": {"apart": {"cyclo[CH2CHCHCHCHCH]*": "C to 1 Ir (×5)", "C6H6*": "C to 1 Ir (×6)", "H*": "H to 2 Ir"}, "along_the_path": {"before": {"eV_against_the_top_on_the_structures_mesh": -0.06, "parting_C7–H9_Å": 1.12, "bonded": "C to 1 Ir (×5)"}, "top": {"eV_against_the_top_on_the_structures_mesh": 0.0, "parting_C7–H9_Å": 1.33, "bonded": "C to 1 Ir (×6); H to 1 Ir"}, "after": {"eV_against_the_top_on_the_structures_mesh": -0.95, "parting_C7–H9_Å": 2.44, "bonded": "C to 1 Ir (×6); H to 2 Ir"}}, "at_the_top": {"bonds_to_the_slab_Å": {"C1–Ir(s)": [2.17], "C3–Ir(s)": [2.18], "C5–Ir(s)": [2.29], "C7–Ir(s)": [2.33], "H9–Ir(s)": [1.73], "C10–Ir(s)": [2.14], "C12–Ir(s)": [2.35]}, "own_bonds_Å": {"C1–C3": 1.47, "C3–C5": 1.44, "C5–C7": 1.49, "C7–H9": 1.33, "C7–C10": 1.51, "C1–C12": 1.44, "C10–C12": 1.46}, "bader_charge_e": -0.04, "bader_charges_e": {"C1": -0.08, "C3": -0.07, "C5": -0.09, "C7": -0.07, "C10": -0.08, "C12": -0.08}, "work_function_eV": {"clean": 5.81, "with_it": 4.55}, "d_band_centre_of_the_bonded_atoms_when_clean_eV": -2.02, "largest_move_of_a_slab_atom_Å": 0.15, "wavenumbers_cm-1": "393i 86 103 154 316 326 403 493 537 541 558 697 740 800 820 835 863 879 905 921 935 983 1076 1115 1135 1175 1254 1288 1335 1361 1372 1411 1788 2891 3016 3054 3064 3079 3085", "structure_Å": "C1 0.00 0.00 2.19; H2 0.51 -0.85 2.65; C3 -1.47 -0.01 2.19; H4 -1.96 -0.87 2.66; C5 -2.19 1.23 2.13; H6 -3.22 1.24 2.49; C7 -1.47 2.54 2.25; H8 -1.80 3.04 3.19; H9 -2.03 3.59 1.66; C10 0.03 2.55 2.10; H11 0.52 3.34 2.68; C12 0.70 1.25 2.15; H13 1.75 1.26 2.45; Ir(s) 0.61 0.09 0.11; Ir(s) -2.20 0.10 0.14; Ir(s) -2.22 2.92 0.08; Ir(s) 0.57 2.90 0.06"}}, "run_times": ["a search for a fragment's poses with the learned potential PET-MAD (93 atoms): 782 s on 16 vCPUs (AMD EPYC).", "a search for a step's saddles with the learned potential PET-MAD (93 atoms): 1,120 s on 16 vCPUs (Intel Xeon).", "rev-vdW-DF2 search for a saddle and its ends in our DFT code, with the learned potential PET-MAD choosing the steps (93 atoms): 602 s on 16 vCPUs (Intel Xeon).", "rev-vdW-DF2 relaxation of a slab in our DFT code (80 atoms): 58 s on 16 vCPUs (Intel Xeon).", "rev-vdW-DF2 single point on a slab in our DFT code, with a search for lower electronic states, 3 runs (80 to 93 atoms): 29 to 849 s each on 16 vCPUs (AMD EPYC, Intel Xeon).", "r²SCAN+rVV10 single point on a slab in our DFT code, with a search for lower electronic states, 2 runs (80 to 93 atoms): 193 to 409 s each on 16 vCPUs (AMD EPYC, Intel Xeon).", "optB88-vdW single point on a slab in our DFT code, with a search for lower electronic states, 2 runs (80 to 93 atoms): 49 to 125 s each on 16 vCPUs (AMD EPYC).", "RPBE single point on a slab in our DFT code, with a search for lower electronic states, 2 runs (80 to 93 atoms): 56 to 203 s each on 16 vCPUs (AMD EPYC, Intel Xeon).", "searches for saddles and their ends with a learned potential, and not DFT (93 atoms): 26 s on one shared H100.", "rev-vdW-DF2 force constants of an adsorbate by finite differences in our DFT code, 3 runs (93 atoms): 609 to 2,344 s each on 16 vCPUs (Intel Xeon)."]}